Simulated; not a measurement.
{"series": "the reactions of one S vacancy (at S14, a vacancy of S) in a stack of amorphous HfO₂ on monolayer MoS₂, by the reagent", "what_changes": "the reagent", "about": "These values are gathered from the members' own records, and the series may have further members that aren't given here. A pair of members is compared in the methods that have both. The methods disagree on it if two put it in opposite orders, each by more than any stated margin, and it's otherwise too close to tell if one is within that margin. Signs are counted likewise. A percentage is null where the mean size is within the margin. Agreement between methods doesn't show that they're right.", "quantities": [{"quantity": "the barrier from the start, in eV", "methods_and_checks": [{"for": ["H that leaves"], "about": "Plane-wave PAW DFT, with waves that fade out about a cutoff of 510 eV and end at 561, the one k-point (¼, ¼, ¼) and 0.01 eV of Gaussian smearing. A learned potential proposed each route, and r²SCAN and HSE06 each relaxed its ends and its elastic band, unless a member's note says otherwise. The other hybrids are single points on HSE06's path, and the other functionals on r²SCAN's. Each member has its own lowest route, so the partner atoms can differ, as well as what the series changes. A route has a start and an end. Each is this route's own local minimum, with the reactants or the products side by side, and their lowest form can lie well under it. In this stack r²SCAN has rVV10 and HSE06 has D3(BJ), and the others have no dispersion. Against 10 measured activation energies of H₂'s reaction with dangling bonds and of the H's loss, with zero-point terms, HSE06 was 0.35 eV off on average (16% of their size). That missed our marks, but beat predicting no change between like cases. The others' mean misses were: HISS 0.36 eV (17%), r²SCAN 0.39 eV (18%). At the Si and Ge of a channel, its barriers counted from H₂ in the gas were on average 0.33 eV too low (21%), and its energies to free an H atom 0.48 eV too high (18%). Some of the measured barriers count from H₂ dissolved in the oxide, which could move that first error by 0.1 eV (6%) either way. Those are all in Si, SiGe, SiC or SiO₂, and no other material's, passivant's or step's energy was checked."}, {"for": ["H₂"], "about": "Plane-wave PAW DFT, with waves that fade out about a cutoff of 510 eV and end at 561, the one k-point (¼, ¼, ¼) and 0.01 eV of Gaussian smearing. A learned potential proposed each route, and r²SCAN and HSE06 each relaxed its ends and its elastic band, unless a member's note says otherwise. The other hybrids are single points on HSE06's path, and the other functionals on r²SCAN's. Each member has its own lowest route, so the partner atoms can differ, as well as what the series changes. A route has a start and an end. Each is this route's own local minimum, with the reactants or the products side by side, and their lowest form can lie well under it. A site alone was relaxed once from the clean stack's structure, with no search for lower forms. In this stack r²SCAN has rVV10 and HSE06 has D3(BJ), and the others have no dispersion. Against 10 measured activation energies of H₂'s reaction with dangling bonds and of the H's loss, with zero-point terms, HSE06 was 0.35 eV off on average (16% of their size). That missed our marks, but beat predicting no change between like cases. The others' mean misses were: HISS 0.36 eV (17%), r²SCAN 0.39 eV (18%). At the Si and Ge of a channel, its barriers counted from H₂ in the gas were on average 0.33 eV too low (21%), and its energies to free an H atom 0.48 eV too high (18%). Some of the measured barriers count from H₂ dissolved in the oxide, which could move that first error by 0.1 eV (6%) either way. Those are all in Si, SiGe, SiC or SiO₂, and no other material's, passivant's or step's energy was checked."}], "members": [{"member": "H that leaves", "note": "The step is H in the S vacancy → the vacancy + H on a nearby anion, in a cell of charge +1. In r²SCAN another route's end, with the products placed otherwise, lies 0.53 eV under this one's, so the barrier from there is that much higher.", "HSE06": 1.71, "HISS": 1.76, "r²SCAN": 1.67}, {"member": "H₂", "note": "The step is the S vacancy + H₂ → 2 H on its cations.", "HSE06": 0.58, "HISS": 0.46, "r²SCAN": 0.69, "RPBE": 0.56}], "agreement": {"margin": 0.05, "all methods": {"on_each_member's_sign": {"agree": 2, "disagree": 0}, "on_each_pair's_order": {"agree": 1, "disagree": 0}}, "HISS against HSE06": {"on_each_member's_sign": {"agree": 2, "disagree": 0}, "on_each_pair's_order": {"agree": 1, "disagree": 0}, "mean_difference": -0.035, "mean_absolute_difference_as_percent_of_the_mean_size": 7.4, "mean_absolute_difference_in_changes_between_members_as_percent_of_their_mean_size": 15.0}, "r²SCAN against HSE06": {"on_each_member's_sign": {"agree": 2, "disagree": 0}, "on_each_pair's_order": {"agree": 1, "disagree": 0}, "mean_difference": 0.035, "mean_absolute_difference_as_percent_of_the_mean_size": 6.6, "mean_absolute_difference_in_changes_between_members_as_percent_of_their_mean_size": 13.3}}}, {"quantity": "the reverse barrier, in eV", "methods_and_checks": [{"for": ["H that leaves"], "about": "Plane-wave PAW DFT, with waves that fade out about a cutoff of 510 eV and end at 561, the one k-point (¼, ¼, ¼) and 0.01 eV of Gaussian smearing. A learned potential proposed each route, and r²SCAN and HSE06 each relaxed its ends and its elastic band, unless a member's note says otherwise. The other hybrids are single points on HSE06's path, and the other functionals on r²SCAN's. Each member has its own lowest route, so the partner atoms can differ, as well as what the series changes. A route has a start and an end. Each is this route's own local minimum, with the reactants or the products side by side, and their lowest form can lie well under it. In this stack r²SCAN has rVV10 and HSE06 has D3(BJ), and the others have no dispersion. Against 10 measured activation energies of H₂'s reaction with dangling bonds and of the H's loss, with zero-point terms, HSE06 was 0.35 eV off on average (16% of their size). That missed our marks, but beat predicting no change between like cases. The others' mean misses were: HISS 0.36 eV (17%), r²SCAN 0.39 eV (18%). At the Si and Ge of a channel, its barriers counted from H₂ in the gas were on average 0.33 eV too low (21%), and its energies to free an H atom 0.48 eV too high (18%). Some of the measured barriers count from H₂ dissolved in the oxide, which could move that first error by 0.1 eV (6%) either way. Those are all in Si, SiGe, SiC or SiO₂, and no other material's, passivant's or step's energy was checked."}, {"for": ["H₂"], "about": "Plane-wave PAW DFT, with waves that fade out about a cutoff of 510 eV and end at 561, the one k-point (¼, ¼, ¼) and 0.01 eV of Gaussian smearing. A learned potential proposed each route, and r²SCAN and HSE06 each relaxed its ends and its elastic band, unless a member's note says otherwise. The other hybrids are single points on HSE06's path, and the other functionals on r²SCAN's. Each member has its own lowest route, so the partner atoms can differ, as well as what the series changes. A route has a start and an end. Each is this route's own local minimum, with the reactants or the products side by side, and their lowest form can lie well under it. A site alone was relaxed once from the clean stack's structure, with no search for lower forms. In this stack r²SCAN has rVV10 and HSE06 has D3(BJ), and the others have no dispersion. Against 10 measured activation energies of H₂'s reaction with dangling bonds and of the H's loss, with zero-point terms, HSE06 was 0.35 eV off on average (16% of their size). That missed our marks, but beat predicting no change between like cases. The others' mean misses were: HISS 0.36 eV (17%), r²SCAN 0.39 eV (18%). At the Si and Ge of a channel, its barriers counted from H₂ in the gas were on average 0.33 eV too low (21%), and its energies to free an H atom 0.48 eV too high (18%). Some of the measured barriers count from H₂ dissolved in the oxide, which could move that first error by 0.1 eV (6%) either way. Those are all in Si, SiGe, SiC or SiO₂, and no other material's, passivant's or step's energy was checked."}], "members": [{"member": "H that leaves", "note": "The step is H in the S vacancy → the vacancy + H on a nearby anion, in a cell of charge +1. In r²SCAN another route's end, with the products placed otherwise, lies 0.53 eV under this one's, so the barrier from there is that much higher.", "HSE06": 2.52, "HISS": 2.72, "r²SCAN": 2.31}, {"member": "H₂", "note": "The step is the S vacancy + H₂ → 2 H on its cations.", "HSE06": 1.07, "HISS": 0.93, "r²SCAN": 0.94, "RPBE": 0.82}], "agreement": {"margin": 0.05, "all methods": {"on_each_member's_sign": {"agree": 2, "disagree": 0}, "on_each_pair's_order": {"agree": 1, "disagree": 0}}, "HISS against HSE06": {"on_each_member's_sign": {"agree": 2, "disagree": 0}, "on_each_pair's_order": {"agree": 1, "disagree": 0}, "mean_difference": 0.03, "mean_absolute_difference_as_percent_of_the_mean_size": 9.5, "mean_absolute_difference_in_changes_between_members_as_percent_of_their_mean_size": 23.4}, "r²SCAN against HSE06": {"on_each_member's_sign": {"agree": 2, "disagree": 0}, "on_each_pair's_order": {"agree": 1, "disagree": 0}, "mean_difference": -0.17, "mean_absolute_difference_as_percent_of_the_mean_size": 9.5, "mean_absolute_difference_in_changes_between_members_as_percent_of_their_mean_size": 5.5}}}, {"quantity": "the reaction energy, in eV", "methods_and_checks": [{"for": ["H that leaves"], "about": "Plane-wave PAW DFT, with waves that fade out about a cutoff of 510 eV and end at 561, the one k-point (¼, ¼, ¼) and 0.01 eV of Gaussian smearing. A learned potential proposed each route, and r²SCAN and HSE06 each relaxed its ends and its elastic band, unless a member's note says otherwise. The other hybrids are single points on HSE06's path, and the other functionals on r²SCAN's. Each member has its own lowest route, so the partner atoms can differ, as well as what the series changes. A route has a start and an end. Each is this route's own local minimum, with the reactants or the products side by side, and their lowest form can lie well under it. In this stack r²SCAN has rVV10 and HSE06 has D3(BJ), and the others have no dispersion. Against 10 measured activation energies of H₂'s reaction with dangling bonds and of the H's loss, with zero-point terms, HSE06 was 0.35 eV off on average (16% of their size). That missed our marks, but beat predicting no change between like cases. The others' mean misses were: HISS 0.36 eV (17%), r²SCAN 0.39 eV (18%). At the Si and Ge of a channel, its barriers counted from H₂ in the gas were on average 0.33 eV too low (21%), and its energies to free an H atom 0.48 eV too high (18%). Some of the measured barriers count from H₂ dissolved in the oxide, which could move that first error by 0.1 eV (6%) either way. Those are all in Si, SiGe, SiC or SiO₂, and no other material's, passivant's or step's energy was checked."}, {"for": ["H₂"], "about": "Plane-wave PAW DFT, with waves that fade out about a cutoff of 510 eV and end at 561, the one k-point (¼, ¼, ¼) and 0.01 eV of Gaussian smearing. A learned potential proposed each route, and r²SCAN and HSE06 each relaxed its ends and its elastic band, unless a member's note says otherwise. The other hybrids are single points on HSE06's path, and the other functionals on r²SCAN's. Each member has its own lowest route, so the partner atoms can differ, as well as what the series changes. A route has a start and an end. Each is this route's own local minimum, with the reactants or the products side by side, and their lowest form can lie well under it. A site alone was relaxed once from the clean stack's structure, with no search for lower forms. In this stack r²SCAN has rVV10 and HSE06 has D3(BJ), and the others have no dispersion. Against 10 measured activation energies of H₂'s reaction with dangling bonds and of the H's loss, with zero-point terms, HSE06 was 0.35 eV off on average (16% of their size). That missed our marks, but beat predicting no change between like cases. The others' mean misses were: HISS 0.36 eV (17%), r²SCAN 0.39 eV (18%). At the Si and Ge of a channel, its barriers counted from H₂ in the gas were on average 0.33 eV too low (21%), and its energies to free an H atom 0.48 eV too high (18%). Some of the measured barriers count from H₂ dissolved in the oxide, which could move that first error by 0.1 eV (6%) either way. Those are all in Si, SiGe, SiC or SiO₂, and no other material's, passivant's or step's energy was checked."}], "members": [{"member": "H that leaves", "note": "The step is H in the S vacancy → the vacancy + H on a nearby anion, in a cell of charge +1. In r²SCAN another route's end, with the products placed otherwise, lies 0.53 eV under this one's, so the barrier from there is that much higher.", "HSE06": -0.81, "HISS": -0.96, "r²SCAN": -0.64}, {"member": "H₂", "note": "The step is the S vacancy + H₂ → 2 H on its cations.", "HSE06": -0.49, "HISS": -0.47, "r²SCAN": -0.24, "RPBE": -0.26}], "agreement": {"margin": 0.05, "all methods": {"on_each_member's_sign": {"agree": 2, "disagree": 0}, "on_each_pair's_order": {"agree": 1, "disagree": 0}}, "HISS against HSE06": {"on_each_member's_sign": {"agree": 2, "disagree": 0}, "on_each_pair's_order": {"agree": 1, "disagree": 0}, "mean_difference": -0.065, "mean_absolute_difference_as_percent_of_the_mean_size": 13.1, "mean_absolute_difference_in_changes_between_members_as_percent_of_their_mean_size": 53.1}, "r²SCAN against HSE06": {"on_each_member's_sign": {"agree": 2, "disagree": 0}, "on_each_pair's_order": {"agree": 1, "disagree": 0}, "mean_difference": 0.21, "mean_absolute_difference_as_percent_of_the_mean_size": 32.3, "mean_absolute_difference_in_changes_between_members_as_percent_of_their_mean_size": 25.0}}}]}